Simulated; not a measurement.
{"formula": "Al8SbAs7", "space_group": "F-43m", "property": "elastic stiffness", "method": {"name": "r²SCAN, from the stresses under strains of about 1% with the atoms relaxed, at 0 K", "program": "dft", "known_error": "In our tests of r²SCAN on semiconductors and insulators without moments, the bulk modulus was typically 6% from the measured one (167 crystals), and the shear modulus 4%, mostly too high (57)."}, "notes": ["The constants are the independent ones, in Voigt's notation.", "The first three moduli are a polycrystal's, as Hill's means of Reuss's and Voigt's bounds, and they give the sound speeds and the Debye temperature. The hydrostatic bulk modulus is a single crystal's, in the limit of zero pressure. The minimum conductivity is Cahill's estimate of what vibrations alone would carry in the same solid fully disordered, at high temperature, and isn't the crystal's.", "An elastically stable crystal can still have unstable vibrations.", "The values leave out spin–orbit coupling.", "The remaining notes are on the crystal's structure and ground state.", "The gap in r²SCAN is typically 20 to 30% too narrow, by our tests.", "With spin–orbit coupling a gap in r²SCAN is usually too narrow, so it needn't be nearer the real one than the gap without."], "values": {"bulk_modulus_GPa": 72.3, "shear_modulus_GPa": 42.9, "young_modulus_GPa": 107, "poisson_ratio": 0.25, "elastically_stable": true, "elastic_constants_GPa": {"C11": 111, "C12": 52.7, "C44": 55.2}, "density_g_per_cm3": 3.78, "hydrostatic_bulk_modulus_GPa": 72.3, "bulk_modulus_bounds_GPa": [72.3, 72.3], "shear_modulus_bounds_GPa": [40.9, 44.9], "universal_anisotropy_index": 0.49, "bulk_over_shear_modulus": 1.69, "young_moduli_along_x_y_z_GPa": [77.7, 77.7, 77.7], "linear_compressibilities_along_x_y_z_per_TPa": [4.61, 4.61, 4.61], "longitudinal_sound_speed_km_per_s": 5.85, "transverse_sound_speed_km_per_s": 3.37, "mean_sound_speed_km_per_s": 3.74, "debye_temperature_K": 388, "minimum_lattice_thermal_conductivity_W_per_m_K": 0.85}, "structure": {"cell": {"a": 11.485}, "sites": [["Al", "16e", 0.13, 0.13, 0.13], ["Al", "16e", 0.6246, 0.6246, 0.6246], ["Sb", "4a", 0, 0, 0], ["As", "4b", 0.5, 0.5, 0.5], ["As", "24g", 0.5004, 0.25, 0.25]], "relaxed_in": "r²SCAN", "starting_structure": "an ordered model of a disordered alloy, made by putting other elements into a structure from the Materials Project or the Crystallography Open Database and relaxing it with the learned potential PET-OMat"}, "ground_state": {"method": "r²SCAN", "program": "dft", "energy_above_hull_meV_per_atom": 20, "magnetic_order": "none"}, "run_times": {"this_property": ["r²SCAN relaxation in a fixed cell for the elastic constants, 2 runs (16 atoms, 4×4×4 k-mesh, 4 steps): 18 to 22 s each on 16 vCPUs (AMD EPYC)."]}}